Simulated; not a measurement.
{"formula": "ZrMn10Si2", "space_group": "P2_1", "property": "orbital make-up of the electronic states", "method": {"name": "r²SCAN, with Löwdin's projections of the states", "program": "our DFT code", "known_error": "In our tests on 61 crystals, our DFT code and VASP agreed within 0.05 eV on a centre and 1 point on a share nine times in ten, but another choice of orbitals often changes a share by 10 to 60% of itself, and typically moves a centre by 0.1 eV, or by 0.3 for an early metal's d and 0.7 for a metal's p."}, "notes": ["Our DFT code projects the states on free atoms' orbitals, made orthogonal by Löwdin's method, and our own script averages over energy, so counts and shares are approximate.", "A shell's centre is the mean energy of the middle 80% of its filled states, over all its element's atoms, and its marks are the means around their 10% and 90% points. Its count includes its share of the bonds, so a formally empty shell has one too.", "Energies are from the Fermi level, and states are counted down to −12 eV, or −17 for Zr 4d and Si 3p. A shell may have gaps between its marks, so its centre is a mean and needn't be a level. Weight in a distant band can pull a mark far out, and the centre too.", "Densities of states are of both spins, and are converged to about 5%, except beside narrow peaks and in dips. Those at the Fermi level are averaged over about 0.1 eV, so beside a steep edge they take in its tail.", "The rest of the states lies in shells that aren't named, such as most elements' outer s, or in no orbital, as between the atoms. Most metals' empty p shells aren't projected on, so their neighbours' counts and shares take in part of that weight.", "The remaining notes are on the crystal's structure and ground state.", "A non-collinear magnetic order, of which none was calculated, may be lower.", "r²SCAN can give a metal moments that are too large, or that the real one lacks, and can choose the wrong order.", "r²SCAN's large moments on Mn made several metals' volumes over 5% too large in our tests."], "values": {"filled_shells": {"Zr 4d": {"electrons_per_atom": 3.3, "centre_eV": -2.07, "lower_mark_eV": -5.0, "upper_mark_eV": -0.3}, "Mn 3d": {"electrons_per_atom": 5.7, "centre_eV": -3.01, "lower_mark_eV": -4.6, "upper_mark_eV": -1.0}, "Si 3p": {"electrons_per_atom": 3.4, "centre_eV": -4.22, "lower_mark_eV": -6.3, "upper_mark_eV": -1.4}}, "states_at_the_fermi_level_per_eV_per_atom": 0.62, "mean_states_per_eV_per_atom_in_ranges_from_the_fermi_level": {"−1.5 to 0 eV": 0.69, "−0.3 to 0 eV": 0.65, "0 to 0.3 eV": 0.74, "0 to 1.5 eV": 1.04}, "shares_at_the_fermi_level_percent": {"Mn 3d": 75, "Zr 4d": 9, "Si 3p": 3, "the rest": 12}, "states_at_the_fermi_level_per_eV_per_atom_of_its_element": {"Zr 4d": 0.77, "Mn 3d": 0.61, "Si 3p": 0.14}}, "structure": {"cell": {"a": 6.52, "b": 8.492, "c": 6.6, "beta": 98.1}, "sites": [["Zr", "2a", 0.1287, 0, 0.375], ["Mn", "2a", 0.1184, 0.9715, 0.8855], ["Mn", "2a", 0.156, 0.3405, 0.3464], ["Mn", "2a", 0.1584, 0.6475, 0.3424], ["Mn", "2a", 0.218, 0.2186, 0.7228], ["Mn", "2a", 0.2259, 0.7288, 0.7149], ["Mn", "2a", 0.2503, 0.4774, 0.976], ["Mn", "2a", 0.381, 0.8129, 0.1112], ["Mn", "2a", 0.3842, 0.4735, 0.6294], ["Mn", "2a", 0.3891, 0.1658, 0.1056], ["Mn", "2a", 0.4791, 0.9754, 0.7285], ["Si", "2a", 0.0018, 0.7104, 0.9806], ["Si", "2a", 0.4862, 0.2161, 0.4965]], "relaxed_in": "r²SCAN", "starting_structure": "a calculated one from the Alexandria database"}, "ground_state": {"method": "r²SCAN", "program": "our DFT code", "energy_above_hull_meV_per_atom": 78, "magnetic_order": "ferrimagnetic"}, "notes_on_the_results": {"notes": ["Within 1.5 eV of the Fermi level the density of states, per eV and atom and averaged over about 0.1 eV, is highest (1.24) at the upper end of that range. Within 1.5 eV of the Fermi level it is lowest (0.60) at −0.10 eV.", "The remaining notes are on the crystal's structure and ground state.", "The crystal's relaxation began in space group Cmcm with 26 atoms in the primitive cell, and didn't keep that symmetry."]}, "run_times": {"this_property": ["Our DFT code, r²SCAN single point with density of states (26 atoms, 180 k-points, 800-point k-mesh for the density of states, spin-polarised): 20 min on 16 vCPUs (Intel Xeon)."]}}